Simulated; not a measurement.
{"formula": "BaGd2Sc2O7", "space_group": "P4_2/mnm", "property": "dielectric response", "method": {"name": "r²SCAN finite displacements for the vibrations and the Born charges, by forces and Berry phases, and HSE06 perturbation theory for the electronic permittivity, at 0 K, in its magnetic order and averaged over that order's domains", "program": "dft", "known_error": "In our tests of this method on magnetic insulators in which HSE06 gave a value, most of them with a U, the electronic permittivity was typically 5% from the measured one (12 crystals, whose mean errors reached 10%), and the static one typically 7% (15, many measured at room temperature, whose mean errors reached 21%)."}, "notes": ["Perturbation theory here doesn't take r²SCAN with spin, so the electronic permittivity is HSE06's, on the same structure.", "The indices and the reflectance, at normal incidence, hold well below the gap and above the vibrations, and the polarisability is by Clausius and Mossotti's relation. A single permittivity is a mean over directions, and the single index and the reflectance follow from the mean electronic permittivity. The principal indices are listed lowest first, and the birefringence is their spread.", "Tensors have x along a and y in the plane of a and b, and a Born tensor is that of the atom at its site's listed position, with a row for each direction of the field. An element's sites are numbered in the structure's order.", "The listed frequencies are harmonic, at Γ and transverse, with each degenerate set given once. Stability away from Γ wasn't calculated.", "The remaining notes are on the crystal's structure and ground state.", "The gap in r²SCAN is typically 20 to 30% too narrow, by our tests.", "r²SCAN can choose the wrong magnetic order, or give one to a crystal that really has none."], "caution": "The crystal's structure or ground state is in some doubt; see the notes after the results.", "structure": {"cell": {"a": 5.78, "c": 19.909}, "sites": [["Ba", "4f", 0.2387, 0.2387, 0], ["Gd", "8j", 0.2195, 0.2195, 0.1854], ["Sc", "8j", 0.2406, 0.2406, 0.3958], ["O", "4e", 0, 0, 0.0951], ["O", "4e", 0, 0, 0.3667], ["O", "4g", 0.2859, 0.7141, 0], ["O", "8h", 0, 0.5, 0.1171], ["O", "8j", 0.3207, 0.3207, 0.2876]], "relaxed_in": "r²SCAN", "starting_structure": "a calculated one from the Materials Project"}, "values": {"static_permittivity": 21.5, "electronic_permittivity": 4.08, "ionic_permittivity": 17.4, "refractive_index": 2.02, "principal_refractive_indices": [2.017, 2.021, 2.021], "birefringence": 0.004, "reflectance_below_the_gap": 0.114, "electronic_polarisability_Å3_per_formula_unit": 20.1, "static_permittivity_tensor": [[22.1, 0, 0], [0, 22.1, 0], [0, 0, 20.2]], "electronic_permittivity_tensor": [[4.09, 0, 0], [0, 4.09, 0], [0, 0, 4.07]], "born_charges_e": [{"site": "Ba", "mean": 2.76, "tensor": [[2.79, 0.2, 0], [0.2, 2.79, 0], [0, 0, 2.71]]}, {"site": "Gd", "mean": 3.84, "tensor": [[3.8, 0.3, 0.13], [0.3, 3.8, 0.13], [0.02, 0.02, 3.91]]}, {"site": "Sc", "mean": 3.97, "tensor": [[4.04, 0, 0.08], [0, 4.04, 0.08], [-0.12, -0.12, 3.83]]}, {"site": "O1", "mean": -2.75, "tensor": [[-2.86, 0.43, 0], [0.43, -2.86, 0], [0, 0, -2.53]]}, {"site": "O2", "mean": -2.61, "tensor": [[-3.02, -0.44, 0], [-0.44, -3.02, 0], [0, 0, -1.81]]}, {"site": "O3", "mean": -2.62, "tensor": [[-2.09, -0.05, 0], [-0.05, -2.09, 0], [0, 0, -3.69]]}, {"site": "O4", "mean": -2.62, "tensor": [[-2.86, -0.52, 0], [-0.52, -3.05, 0], [0, 0, -1.95]]}, {"site": "O5", "mean": -2.57, "tensor": [[-2.29, 0.01, -0.43], [0.01, -2.29, -0.43], [-0.36, -0.36, -3.14]]}], "infrared_active_frequencies_cm-1": [55, 84, 97, 120, 128, 142, 143, 177, 184, 185, 255, 257, 258, 268, 290, 294, 311, 312, 320, 332, 368, 414, 425, 480, 517, 526, 535, 557, 642, 712], "permittivity_that_each_adds": [0.0, 0.88, 0.12, 0.61, 1.05, 0.06, 0.02, 3.48, 0.57, 1.48, 0.13, 0.0, 0.01, 0.21, 3.39, 1.77, 0.88, 0.01, 1.04, 0.56, 0.08, 0.19, 0.01, 0.07, 0.01, 0.24, 0.2, 0.31, 0.0, 0.01], "other_optical_frequencies_cm-1": [53, 82, 86, 89, 91, 99, 102, 104, 110, 115, 116, 117, 121, 127, 128, 128, 138, 141, 147, 166, 167, 169, 184, 184, 186, 190, 214, 214, 228, 238, 239, 240, 247, 251, 269, 278, 281, 286, 299, 307, 313, 325, 325, 329, 329, 353, 359, 361, 376, 378, 387, 393, 402, 403, 411, 420, 421, 426, 427, 462, 467, 481, 498, 499, 502, 505, 516, 534, 556, 638, 655, 716], "highest_polar_longitudinal_frequency_cm-1": 717}, "ground_state": {"method": "r²SCAN", "program": "dft", "energy_above_hull_meV_per_atom": 0, "magnetic_order": "antiferromagnetic", "kind_of_order_is_decided_in_this_method": false}, "notes_on_the_results": {"notes": ["Of the 17.4 that the ions add to the mean permittivity, 3.48 comes from the vibration at 177 cm⁻¹ (kinetic energy 50% O, 21% Gd and 21% Sc), 3.39 from that at 290 cm⁻¹ (56% O and 39% Sc) and 1.77 from that at 294 cm⁻¹ (61% Sc and 38% O). The lowest vibration that adds 0.1 or more is at 84 cm⁻¹ (71% Ba and 23% Gd), and adds 0.88. The polar vibrations' mean frequency, weighted by what each adds and taken over inverse squares, is 184 cm⁻¹.", "The lowest optical vibration's kinetic energy is 76% Gd and 14% O, and the highest one's 100% O.", "The structure's symmetry forbids piezoelectricity.", "For comparison, the crystal was relaxed again and calculated wholly in PBEsol. Its volume there is 2.0% smaller. Its gap on the k-mesh is then 3.29 eV. That gives a mean electronic permittivity of 4.86 and a static one of 23.7, with the lowest vibration at 51 cm⁻¹. That relaxation, and any run in PBEsol with phonons or Berry phases, count in this record's times, but not in its values.", "The remaining notes are on the crystal's structure and ground state.", "The magnetic order is undecided, since the lowest states are too close to rank with confidence.", "The gap depends on the order: in r²SCAN and on the same k-points, another state, with a net moment of 3.5 μB per formula unit, has a gap that is 0.07 eV narrower."]}, "run_times": {"this_property": ["r²SCAN finite-difference Γ-point phonons with their ground state (48 atoms, 16 k-points, spin-polarised): 52 min on 16 vCPUs (Intel Xeon).", "r²SCAN single point with Berry-phase polarisation, 39 runs (48 atoms, 32 k-points, spin-polarised): 47 s to 4.8 min each on 16 vCPUs, summing to 58 min.", "HSE06 single point (48 atoms, 9 k-points, spin-polarised): 64 s on 16 vCPUs (AMD EPYC).", "HSE06 DFPT permittivity and Born charges with their ground state (48 atoms, 9 k-points, further k-points of its own for the field's response, spin-polarised): 23 min on 32 vCPUs (Intel Xeon).", "PBEsol single point, 2 runs (48 atoms, spin-polarised): 14 s (16 k-points) and 53 s (80 k-points) on 16 vCPUs (AMD EPYC).", "PBEsol relaxation (48 atoms, 16 k-points, spin-polarised, 7 steps): 36 s on 16 vCPUs (AMD EPYC).", "PBEsol single point with band energies, 3 runs (48 atoms, 80 k-points, spin-polarised): from 45 s (bands at 15 k-points) to 99 s (bands at 58 k-points) on 16 vCPUs (AMD EPYC), summing to 3.6 min.", "PBEsol DFPT Γ-point phonons, permittivity and Born charges with their ground state (48 atoms, 16 k-points, further k-points of its own for the field's response, spin-polarised): 6.2 min on 16 vCPUs (AMD EPYC).", "Together these used 45 vCPU-hours."]}}